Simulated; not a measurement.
{"material": "amorphous SiO₂/largely crystalline HfO₂ with an oxide layer of 75% Ta and 25% Mo", "family": "dipole layers between amorphous silica and largely crystalline hafnia", "design": {"dopant": "Mo", "codopant": "Ta", "share": 75}, "added_cations_1e14_per_cm2": {"Mo": 1.81, "Ta": 5.44}, "method": "Learned potentials made this structure. NEP89 quenched the two films, and PET-MAD relaxed them, and then, with every mass set to 25 u, melted the middle of the stack at 5000 K, held it at 3200 K for 4.5 ps, cooled it to 1400 K in 9 ps and then to 100 K, and relaxed it. r²SCAN at 500 eV (PAW, Γ point, dipole correction) then relaxed it for up to 12 steps, towards 0.12 eV/Å. Atoms tagged 0 stayed where the potentials put them, and those tagged 2 moved as one body. The undoped stacks' and crystalline oxides' values were calculated beforehand in the DFT code, with the same PAW files. A threshold shift is the vacuum step of a blank, which is the same stack with a layer of HfO₂, less this stack's.", "check_against_measurements": "This method missed its check: for six elements, differences between mean shifts were 0.32 V off, where 0.25 was allowed and predicting no change gives 0.44. That supports a large change's direction, and not its size. The other quantities are unchecked. No measured shift was compared for Mo.", "limits": "There is no silicon channel, gate metal or fixed charge, and the layer was put at the interface by hand. The potentials have no explicit long-range electrostatics. PET-MAD's energies favour large dipoles more than r²SCAN's do, so it probably exaggerates differences between layers. The slab's free faces can set its gap. The melt's height is fixed by an assumed volume for each oxide, which the added thickness mostly repeats.", "note": "This is one small glass. Its step scatters from glass to glass by 0.6 to 1.2 V, depending on the layer, so only the mean of many is a prediction. A state's shares are as the DFT code divides it among the atoms, and another division would give other shares.", "zero_of_the_shifts": "The blank only adds HfO₂ to HfO₂, which should shift nothing, yet its vacuum step lies 0.26 ± 0.05 V from that of the stack with no layer, for an unknown cause. So the zero of these shifts is unsure by about that much, and those from the blank were mostly more negative than the measured ones.", "threshold_shift_of_all_cells_V": {"mean": -0.332, "standard_error": 0.071, "cells": 123, "mean_from_the_stack_with_no_layer": -0.061}, "r2SCAN": {"vacuum_step_hafnia_less_silica_eV": -1.702, "slab_gap_eV": 2.506, "highest_filled_state_shares": {"Si": 0.0, "O": 0.93, "Hf": 0.03, "Ta": 0.03, "Mo": 0.0}, "lowest_empty_state_shares": {"Si": 0.0, "O": 0.4, "Hf": 0.01, "Ta": 0.03, "Mo": 0.55}, "threshold_shift_V": -0.13, "largest_force_left_eV_per_angstrom": 0.197, "dopants": {"Mo": {"effective_coordination_number": 4.06, "oxygen_bond_angstrom": 1.795, "share_of_its_oxygens_on_Si": 0.12, "share_of_its_oxygens_on_Hf": 0.5}, "Ta": {"effective_coordination_number": 4.79, "oxygen_bond_angstrom": 1.924, "share_of_its_oxygens_on_Si": 0.35, "share_of_its_oxygens_on_Hf": 0.42}}, "Si_O_Si_bridges": 43, "oxygens_on_one_Si": 11, "O_O_bonds": 0}, "structure_from_the_learned_potentials": {"cell_angstrom": [10.5, 10.5, 30.0], "elements": "Si O O O O Si O Si O O O O O O O O Si O O O O Si Si O Si Si Si Si O O O O O O O O O Si O O O Si Si O O O Si O Si Si Si Si O O Si O O O O O O O Si Si O O Si Si O Si O O Hf O O O Hf O O Hf O Hf Hf Hf O O O Hf Hf Hf O O O O O O O O O O O Hf O Hf Hf O O O Hf Hf O Hf O Hf O O O O O Hf Hf O O O O O Hf O O O O Hf Hf O Hf O O O O O O O Hf Hf Ta O O O Ta O O O Ta O Ta O O O O O O O O O Ta O Mo Mo O Ta O O O", "tags": "11111001100110100000000001110111011111111100100110011011011010110000000121211111112121121212121212212222112111111121222221222111221221112222122211111111111111111111111111111", "positions_angstrom": [[1.292, 9.448, 11.28], [6.568, 4.337, 11.608], [4.72, 9.899, 14.064], [1.266, 7.922, 10.901], [3.899, 0.264, 10.013], [8.188, 0.898, 6.745], [1.486, 5.811, 5.096], [3.494, 0.768, 11.462], [8.502, 7.303, 13.2], [5.612, 6.841, 7.093], [10.018, 4.666, 8.356], [8.374, 3.414, 9.978], [8.98, 4.723, 13.433], [2.063, 1.444, 7.716], [8.773, 9.121, 10.274], [3.98, 1.221, 5.768], [5.26, 0.381, 6.338], [0.76, 6.857, 7.412], [5.217, 0.581, 7.939], [10.128, 4.132, 5.849], [8.543, 2.496, 7.072], [6.962, 6.324, 7.891], [1.515, 7.2, 6.005], [6.756, 0.891, 5.933], [4.861, 9.972, 9.047], [1.722, 6.336, 11.274], [9.497, 2.34, 10.476], [6.404, 9.668, 16.15], [9.312, 0.175, 5.771], [2.698, 2.185, 11.514], [8.613, 5.86, 11.019], [2.669, 4.922, 11.395], [3.102, 7.544, 6.219], [10.464, 9.893, 12.104], [4.892, 1.001, 12.198], [2.681, 9.941, 12.125], [6.242, 9.427, 9.698], [9.257, 6.04, 12.494], [1.416, 10.374, 9.962], [10.406, 1.772, 9.235], [6.692, 5.463, 9.259], [6.032, 3.933, 13.048], [1.259, 4.335, 5.81], [4.125, 8.691, 8.354], [1.384, 5.843, 9.709], [7.865, 5.227, 7.026], [2.407, 1.551, 6.086], [5.85, 7.931, 12.716], [7.295, 8.386, 13.382], [0.943, 5.465, 8.233], [9.067, 4.085, 7.104], [7.718, 9.16, 9.051], [6.548, 2.525, 13.67], [0.387, 9.993, 7.635], [8.938, 10.092, 11.567], [3.083, 6.926, 17.114], [1.448, 0.438, 5.39], [8.664, 1.108, 11.114], [5.968, 5.994, 17.239], [7.754, 7.709, 8.324], [10.34, 2.948, 11.753], [8.077, 10.421, 8.09], [7.579, 4.764, 10.428], [2.965, 3.639, 12.244], [0.643, 8.482, 5.453], [5.111, 9.277, 6.014], [0.287, 9.986, 6.012], [4.492, 8.036, 6.897], [2.027, 2.975, 5.352], [0.948, 0.635, 8.636], [1.867, 4.512, 7.313], [0.405, 5.979, 12.332], [8.508, 9.692, 23.365], [9.632, 3.583, 18.769], [4.628, 9.685, 24.852], [3.77, 2.337, 17.266], [10.015, 0.755, 20.765], [0.568, 9.402, 20.452], [8.654, 9.65, 21.222], [2.258, 6.009, 19.538], [8.748, 6.182, 21.357], [4.803, 7.901, 20.684], [0.674, 0.931, 24.462], [2.314, 9.89, 19.602], [7.393, 0.943, 23.082], [8.494, 7.781, 19.205], [7.016, 8.772, 14.942], [5.925, 0.938, 24.476], [7.687, 2.658, 19.408], [3.266, 6.176, 23.371], [3.463, 9.742, 21.269], [1.819, 9.678, 24.89], [8.621, 5.722, 17.396], [4.628, 6.18, 24.853], [5.882, 6.109, 20.358], [1.82, 6.176, 24.89], [0.829, 5.902, 18.04], [7.073, 6.192, 24.904], [1.823, 2.677, 24.889], [3.526, 6.098, 21.261], [4.678, 4.436, 22.888], [0.676, 7.929, 24.467], [4.674, 0.933, 22.89], [0.675, 4.428, 24.466], [2.476, 2.716, 19.13], [1.165, 1.248, 19.782], [4.631, 2.688, 24.845], [3.122, 7.938, 19.502], [2.183, 3.081, 15.681], [9.75, 7.861, 20.815], [5.973, 0.762, 15.832], [4.968, 0.998, 20.78], [3.582, 2.699, 21.151], [9.903, 4.565, 20.684], [9.921, 0.943, 22.878], [6.216, 2.692, 20.999], [9.925, 7.937, 22.883], [4.678, 7.928, 22.893], [9.878, 9.692, 24.836], [5.925, 4.438, 24.478], [8.511, 6.192, 23.371], [8.724, 0.824, 19.308], [7.396, 7.94, 23.085], [7.074, 2.689, 24.898], [7.071, 9.689, 24.895], [6.039, 8.045, 19.008], [4.912, 4.336, 20.741], [5.953, 9.684, 20.887], [2.147, 0.928, 23.074], [9.879, 6.186, 24.844], [9.046, 2.686, 21.163], [8.509, 2.692, 23.367], [3.264, 9.679, 23.373], [1.299, 4.089, 20.199], [7.322, 9.701, 19.322], [0.636, 6.447, 20.641], [9.923, 4.44, 22.882], [2.152, 7.927, 23.081], [7.396, 4.445, 23.087], [2.148, 4.428, 23.076], [1.331, 3.184, 17.482], [9.881, 2.688, 24.838], [5.927, 7.936, 24.48], [3.264, 2.68, 23.368], [4.055, 8.212, 13.37], [3.437, 1.784, 14.698], [7.446, 9.655, 17.33], [7.522, 2.386, 17.357], [5.076, 1.278, 14.07], [4.515, 7.137, 14.878], [4.927, 9.091, 16.683], [0.33, 4.488, 15.472], [7.195, 6.347, 18.737], [4.438, 3.597, 12.896], [5.053, 5.481, 15.67], [0.304, 2.133, 14.629], [3.569, 4.526, 19.158], [3.004, 7.116, 12.306], [2.198, 9.556, 17.509], [6.176, 0.98, 19.023], [5.666, 3.541, 15.948], [7.83, 9.749, 12.689], [3.591, 0.909, 19.308], [5.72, 3.493, 18.726], [10.201, 4.69, 17.296], [1.971, 3.784, 13.553], [5.691, 2.408, 17.292], [3.204, 8.509, 16.471], [2.531, 8.621, 14.822], [0.041, 3.572, 13.568], [7.775, 4.747, 19.633], [6.099, 5.18, 14.102], [3.392, 4.668, 15.73]]}, "structure_after_r2SCAN": {"cell_angstrom": [10.5, 10.5, 30.0], "elements": "Si O O O O Si O Si O O O O O O O O Si O O O O Si Si O Si Si Si Si O O O O O O O O O Si O O O Si Si O O O Si O Si Si Si Si O O Si O O O O O O O Si Si O O Si Si O Si O O Hf O O O Hf O O Hf O Hf Hf Hf O O O Hf Hf Hf O O O O O O O O O O O Hf O Hf Hf O O O Hf Hf O Hf O Hf O O O O O Hf Hf O O O O O Hf O O O O Hf Hf O Hf O O O O O O O Hf Hf Ta O O O Ta O O O Ta O Ta O O O O O O O O O Ta O Mo Mo O Ta O O O", "tags": "11111001100110100000000001110111011111111100100110011011011010110000000121211111112121121212121212212222112111111121222221222111221221112222122211111111111111111111111111111", "positions_angstrom": [[1.326, 9.467, 11.312], [6.763, 4.255, 11.723], [4.912, 9.472, 13.918], [1.462, 7.922, 11.006], [3.9, 0.199, 10.052], [8.188, 0.898, 6.745], [1.486, 5.811, 5.096], [3.523, 0.74, 11.496], [8.883, 7.197, 13.219], [5.612, 6.841, 7.093], [10.018, 4.666, 8.356], [8.389, 3.344, 9.964], [9.273, 4.59, 13.494], [2.063, 1.444, 7.716], [8.762, 9.075, 10.265], [3.98, 1.221, 5.768], [5.26, 0.381, 6.338], [0.76, 6.857, 7.412], [5.217, 0.581, 7.939], [10.128, 4.132, 5.849], [8.543, 2.496, 7.072], [6.962, 6.324, 7.891], [1.515, 7.2, 6.005], [6.756, 0.891, 5.933], [4.861, 9.972, 9.047], [1.88, 6.309, 11.24], [9.476, 2.249, 10.462], [6.758, 9.231, 16.24], [9.312, 0.175, 5.771], [2.873, 2.22, 11.436], [8.784, 5.726, 11.07], [2.82, 4.89, 11.284], [3.102, 7.544, 6.219], [10.446, 9.804, 12.102], [4.931, 0.877, 12.249], [2.559, 10.122, 12.183], [6.244, 9.427, 9.695], [9.513, 5.885, 12.506], [1.381, 10.333, 9.945], [10.372, 1.736, 9.207], [6.786, 5.471, 9.312], [6.173, 3.738, 13.114], [1.259, 4.335, 5.81], [4.125, 8.691, 8.354], [1.437, 5.873, 9.686], [7.865, 5.227, 7.026], [2.407, 1.551, 6.086], [6.223, 7.466, 12.74], [7.577, 8.125, 13.401], [0.943, 5.465, 8.233], [9.067, 4.085, 7.104], [7.714, 9.157, 9.041], [6.62, 2.258, 13.637], [0.387, 9.993, 7.635], [8.936, 10.006, 11.574], [3.85, 6.191, 17.182], [1.448, 0.438, 5.39], [8.644, 1.035, 11.149], [6.429, 5.34, 17.452], [7.754, 7.709, 8.324], [10.408, 2.815, 11.7], [8.077, 10.421, 8.09], [7.667, 4.72, 10.467], [3.147, 3.644, 12.173], [0.643, 8.482, 5.453], [5.111, 9.277, 6.014], [0.287, 9.986, 6.012], [4.492, 8.036, 6.897], [2.027, 2.975, 5.352], [0.948, 0.635, 8.636], [1.867, 4.512, 7.313], [0.634, 5.866, 12.31], [8.964, 8.939, 23.544], [10.115, 2.88, 18.878], [5.084, 8.932, 25.03], [4.364, 1.562, 17.565], [10.452, 0.014, 20.929], [1.011, 8.663, 20.671], [9.089, 8.921, 21.405], [2.686, 5.229, 19.758], [9.168, 5.468, 21.536], [5.235, 7.166, 20.855], [1.13, 0.178, 24.64], [2.742, 9.113, 19.789], [7.849, 0.19, 23.26], [8.912, 7.102, 19.376], [7.299, 8.395, 14.973], [6.381, 0.185, 24.654], [8.136, 1.927, 19.551], [3.722, 5.424, 23.549], [3.901, 8.963, 21.446], [2.275, 8.926, 25.068], [9.09, 5.092, 17.622], [5.084, 5.427, 25.031], [6.336, 5.368, 20.542], [2.276, 5.423, 25.068], [1.37, 5.22, 18.155], [7.529, 5.439, 25.082], [2.279, 1.924, 25.067], [3.973, 5.338, 21.438], [5.134, 3.683, 23.066], [1.132, 7.176, 24.645], [5.13, 0.18, 23.068], [1.131, 3.676, 24.644], [2.89, 1.95, 19.228], [1.577, 0.492, 19.884], [5.087, 1.935, 25.023], [3.557, 7.162, 19.674], [2.324, 2.637, 15.564], [10.168, 7.139, 20.992], [6.355, 0.286, 15.803], [5.4, 0.268, 20.948], [4.011, 1.952, 21.304], [10.313, 3.838, 20.852], [10.377, 0.19, 23.057], [6.645, 1.978, 21.174], [10.381, 7.184, 23.061], [5.134, 7.175, 23.072], [10.334, 8.939, 25.015], [6.381, 3.686, 24.656], [8.967, 5.439, 23.549], [9.17, 0.077, 19.472], [7.852, 7.187, 23.264], [7.53, 1.937, 25.076], [7.527, 8.937, 25.073], [6.452, 7.328, 19.174], [5.346, 3.583, 20.907], [6.387, 8.946, 21.054], [2.603, 0.176, 23.252], [10.335, 5.434, 25.022], [9.502, 1.936, 21.32], [8.965, 1.94, 23.545], [3.72, 8.926, 23.551], [1.722, 3.338, 20.327], [7.719, 9.01, 19.461], [1.03, 5.693, 20.786], [10.379, 3.687, 23.06], [2.608, 7.174, 23.259], [7.852, 3.692, 23.265], [2.604, 3.675, 23.254], [1.83, 2.484, 17.464], [10.337, 1.935, 25.017], [6.383, 7.183, 24.658], [3.72, 1.927, 23.546], [4.468, 7.695, 13.483], [3.77, 1.43, 14.758], [7.75, 9.079, 17.449], [7.97, 1.642, 17.52], [5.354, 0.851, 14.086], [4.916, 6.664, 15.008], [5.251, 8.694, 16.734], [0.597, 3.968, 15.586], [7.625, 5.638, 18.945], [4.58, 3.661, 12.863], [5.309, 4.978, 15.938], [0.595, 1.8, 14.402], [3.993, 3.748, 19.319], [3.262, 7.002, 12.305], [2.582, 8.712, 17.713], [6.628, 0.301, 19.261], [6.078, 3.092, 16.155], [7.868, 9.579, 12.727], [4.003, 0.127, 19.491], [6.24, 2.899, 18.896], [10.64, 4.061, 17.472], [2.138, 3.69, 13.492], [6.143, 1.872, 17.413], [3.649, 7.842, 16.593], [2.903, 8.057, 15.006], [0.256, 3.34, 13.495], [8.294, 4.018, 19.833], [6.36, 4.782, 14.338], [3.706, 4.056, 15.766]]}, "run_times": ["melt and quench of 2 cells with the learned potential PET-MAD, 64 runs (173 atoms): 2,261 to 5,002 s each on 4 vCPUs (AMD EPYC, Intel Xeon).", "r²SCAN relaxation, 128 runs (173 atoms): 143 to 1,154 s each on 16 vCPUs (AMD EPYC, Intel Xeon).", "HSE06 single point, 4 runs (173 atoms): 465 to 1,065 s each on 16 vCPUs (AMD EPYC, Intel Xeon)."]}